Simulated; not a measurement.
{"formula": "MgHf4Rh5", "space_group": "P4/mmm", "property": "optical response and colour of a metal", "method": {"name": "r²SCAN", "program": "dft", "known_error": "In our tests on 21 metals, its reflectance near 633 nm missed the measured one by 4 percentage points in the median, but by 19 to 28 in copper, TiN and AuAl₂, and in an earlier test by 38 in VN."}, "notes": ["The spectrum is that of independent particles, without local fields or spin–orbit coupling. The free electrons' damping isn't calculated, but taken as 0.1 eV. The transitions between bands are smeared by 0.1 eV, and their lifetimes, which would smooth peaks and dips, are left out.", "A reflectance is a flat surface's at normal incidence, and the colour is that of its mirror reflection in daylight. They and ε are means over polarisations. The film is free-standing and has that mean ε, and the sunlight is AM1.5G. The sphere is far smaller than the wavelength, and a value for a range is a mean over photon energy. The dip is the lowest clear local minimum from 390 to 750 nm, and its place is only rough.", "The lowest plasmon is taken as the first energy at which ε₁ rises through zero with an ε₂ under 2, or under 5 if that zero is sharp. The strongest peak of energy loss can lie far higher. Over 8 eV ε₁ often grazes zero, so the plasmon can be many eV wide, and another zero could have counted. Its energy hasn't been tested against measurement."], "structure": {"cell": {"a": 3.283, "c": 15.622}, "sites": [["Mg", "1a", 0, 0, 0], ["Hf", "2g", 0, 0, 0.1935], ["Hf", "2g", 0, 0, 0.3987], ["Rh", "1d", 0.5, 0.5, 0.5], ["Rh", "2h", 0.5, 0.5, 0.102], ["Rh", "2h", 0.5, 0.5, 0.2986]], "relaxed_in": "r²SCAN", "starting_structure": "a calculated one from the Alexandria database"}, "values": {"unscreened_plasma_energy_of_free_electrons_eV": 4.82, "least_unscreened_plasma_energy_over_polarisations_eV": 2.24, "polarisation_of_plasmon_and_onset": "across c", "lowest_plasmon_eV": 12.48, "interband_onset_eV": null, "reflectance_percent": {"450 nm": 34, "550 nm": 40, "633 nm": 50, "650 nm": 53}, "permittivity_at_633_nm": {"ε1": -2.9, "ε2": 11}, "dip_in_reflectance": {"wavelength_nm": 440, "reflectance_percent": 34}, "interband_ε2": {"0.5 eV": 69, "0.75 eV": 41, "1 eV": 29, "1.25 eV": 19, "1.5 eV": 18, "2 eV": 10, "3 eV": 9.5, "5 eV": 13}, "plasmonic_quality_−ε1/ε2_at_633_nm": 0.27, "colour_CIELAB": {"L*": 70, "a*": 6, "b*": 8, "C*": 10}, "sunlight_absorbed_by_an_opaque_piece_percent": 42, "daylight_through_a_10_nm_film_percent": 41, "width_of_hyperbolic_range_eV": 0.0, "absorption_of_a_small_sphere_in_water_um2_per_um3": {"400 to 700 nm": 19, "700 to 1350 nm": 6.4}, "mean_interband_ε2_from_800_to_2500_nm": 32}, "ground_state": {"method": "r²SCAN", "program": "dft", "energy_above_hull_meV_per_atom": 47, "magnetic_order": "none"}, "notes_on_the_results": {"notes": ["The free electrons' plasma energy is 4.82 eV (5.7 across c and 2.2 along c). The plasmon is given for light polarised across c, where the crystal conducts best. That polarisation's ε₁ first rises through zero at 2.22 eV, but with an ε₂ of 8.7 that is too damped to count as a plasmon. The lowest zero that is sharp, or has little loss, is the plasmon at 12.48 eV.", "Up to 8 eV, the mean ε₂ of the transitions between bands has a local peak of 15 at 4.5 eV. For light polarised across c, the ε₂ of the transitions between bands is already over 1 at 0.3 eV, the lowest energy that is looked at, so no onset is given. A clear window, in which it stays under 1 just above the plasmon, is looked for only where the plasmon lies under 5 eV.", "At 633 nm, depending on the polarisation, it reflects 49% across c and 52% along c, a contrast of 2 points by the unrounded values.", "Between 0.5 and 5 eV, a small sphere of it in water absorbs with its most prominent peak at 2.24 eV, where its cross-section for each volume is 22 μm² per μm³ and ε is 0.21 + 8.6i for the polarisation that absorbs most. By 5 eV that cross-section has risen further, to 40. The sphere's plasmon needs ε₁ near −3.5 and a small ε₂.", "From 0.34 eV to 0.50 eV, ε₁ is negative for one polarisation and positive for another, and that is the widest of several such stretches. But to count as hyperbolic it has to be larger in size than ε₂ in both, and no such range is 0.05 eV wide. Within that stretch it comes nearest at 0.40 eV, where ε is −203 + 120i across c and 3.9 + 111i along c."]}, "run_times": {"this_property": ["r²SCAN single point with independent-particle optics (10 atoms, 507 k-points, 200 bands, k·p interpolation between the k-points): 3.0 min on 4 vCPUs (Intel Xeon)."]}}